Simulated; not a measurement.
{"formula": "Pb0.867Ag0.133Te", "space_group": "Fm-3m", "property": "random alloy", "of": {"alloy": "Pb1-xAgxTe", "x": 0.133}, "method": {"name": "r²SCAN+rVV10 on a special quasirandom cell of 60 atoms, at 0 K and without the entropy of mixing", "program": "The DFT code, and icet 4.0 for the arrangement", "known_error": "We have no test on such alloys, and in our tests on eight alloys of two metals, the mixing energy missed the measured or fitted one by 17 meV per atom on average, and by 48 in Cu–Au."}, "notes": ["The cell holds only 4 Ag atoms, so it is a rough stand-in for a random alloy.", "The distances are means over each shared site's 6 nearest atoms.", "The formation energy is relative to fcc Pb, fcc Ag and trigonal Te."], "caution": "Some of these results are doubtful; see the notes after them.", "structure": {"cell": {"a": 6.401}, "sites": [[{"Pb": 0.867, "Ag": 0.133}, "4a", 0, 0, 0], ["Te", "4b", 0.5, 0.5, 0.5]], "relaxed_in": "r²SCAN+rVV10", "starting_structure": "one between the relaxed PbTe and AgTe, both begun in the structure of PbTe, which is a measured one from the Crystallography Open Database"}, "values": {"mixing_energy_meV_per_atom": 36.4, "interaction_parameter_eV_per_shared_site": 0.631, "formation_energy_eV_per_atom": -0.391, "net_spin_moment_μB_per_atom": 0.0, "density_g_per_cm3": 8.14, "volume_Å3_per_atom": 32.79, "volume_above_vegards_law_percent": 0.2, "mean_nearest_neighbour_distances_Å": {"Pb–Te": 3.22, "Ag–Te": 3.08}}, "ground_state": {"method": "r²SCAN+rVV10", "program": "dft", "energy_above_hull_meV_per_atom": 41}, "notes_on_the_results": {"notes": ["The cell has no gap in r²SCAN+rVV10, so HSE06 wasn't run.", "By a learned potential, AgTe would distort in this structure and gain 29 meV per atom. Its energy and volume leave that out, while the alloy's cell was free to distort, so the mixing energy may be too low, and the departure from Vegard's law may be the distortion's.", "Among measured and predicted phases the hull is of PbTe (Fm-3m), Ag2Te (P2_1/c) and Te, and lies 5 meV per atom below the end members in this structure, from which the mixing energy is taken.", "The mixing energy takes the end members on the cell's own k-points, and would be 36.4 meV per atom with them on their usual meshes. In our tests on small cells of metals, the k-points left errors of up to 4 meV per atom in the mixing energy.", "Neither end member was found to have moments, and the cell was started with parallel spins on Ag. Another cell, which was started without spin, gave a mixing energy of 36.4 meV per atom, at x = 0.133. No other start was tried, so a lower state may exist.", "The cell ended with next to no moment.", "The structure is the supercell's average, in PbTe's symmetry, and the atoms lie up to 0.45 Å from its sites. A learned potential took the relaxation's first steps, and DFT finished it."]}, "run_times": {"this_property": ["r²SCAN+rVV10 single point, 3 runs (2 atoms): from 5 s (5×5×5 k-mesh, spin-polarised) to 10 s (8×8×8 k-mesh) on 4 vCPUs (Intel Xeon), summing to 20 s.", "r²SCAN+rVV10 single point (2 atoms, 1,800 k-points): 16 s on 16 vCPUs (AMD EPYC).", "r²SCAN+rVV10 relaxation (2 atoms, 5×5×5 k-mesh, 5 steps): 11 s on 4 vCPUs (Intel Xeon).", "r²SCAN+rVV10 single point with band energies, 2 runs (2 atoms, 5×5×5 k-mesh): 6 s (bands at 13 k-points) and 7 s (bands at 47 k-points) on 4 vCPUs (Intel Xeon).", "r²SCAN+rVV10+SOC single point with band energies, 2 runs (2 atoms, 5×5×5 k-mesh): 5 s (with a search for the band edges over many further k-points) and 10 s (bands at 9 k-points) on 4 vCPUs (Intel Xeon).", "The learned potential PET-MAD, first guess at the structure, which DFT may not use (2 atoms): 10 s on 4 vCPUs (AMD EPYC).", "r²SCAN+rVV10 single point, 6 runs (2 atoms): from 4 s (10×10×10 k-mesh, light settings) to 44 s (1,800 k-points) on 4 vCPUs (Intel Xeon), summing to 79 s.", "r²SCAN+rVV10 single point, 2 runs (60 atoms, 60 k-points): 6.0 to 6.2 min each on 16 vCPUs (Intel Xeon).", "r²SCAN+rVV10 relaxation, 5 runs (2 atoms): from 7 s (9×9×9 k-mesh, spin-polarised, 2 steps) to 15 s (8×8×8 k-mesh, spin-polarised, 6 steps) on 4 vCPUs (Intel Xeon), summing to 50 s.", "r²SCAN+rVV10 relaxation, 3 runs (60 atoms, 3×3×3 k-mesh, 7 steps): from 15 min to 30 min (spin-polarised) on 16 vCPUs (Intel Xeon), summing to 68 min.", "r²SCAN+rVV10 single point with band energies (2 atoms, 1,024 k-points, bands at 145 k-points): 9 s on 4 vCPUs (Intel Xeon).", "The learned potential PET-OMat, relaxations of the shaken end members, with the choice of their supercell (60 atoms): 70 s on 4 vCPUs (Intel Xeon).", "icet and the learned potential PET-OMat, search for a special quasirandom structure, and its relaxation to start DFT from (60 atoms): 33 s on 4 vCPUs (AMD EPYC).", "Together these used 22 vCPU-hours.", "Of these, the runs added for a random alloy's supercell (methods run: r²SCAN+rVV10, a learned potential) used 22 vCPU-hours.", "A calculation may also rest on runs that weren't added for it.", "Its runs, timed or not, include those on its pure end members."]}}